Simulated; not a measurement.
{"formula": "RbCuMnS3", "space_group": "P2_1/m", "property": "magnetic ground state among collinear orders", "method": {"name": "r²SCAN", "program": "dft", "known_error": "On metals of V to Ni other than oxides and halides in our tests, it told rightly whether a magnet has a net moment or is an antiferromagnet in 82 of 96, made strong magnets' net moments 14% too large on average, and gave moments to 13 of 22 that have no magnetic order. Its competing phases and elements may have used any of our builds. Put on one zero, their energies agreed within 0.13 meV per atom in nine of ten, but about one magnetic run in fifty ended in another state."}, "notes": ["The moments are spins alone, and a site's is that within a sphere whose radius is about 0.4 of its atom's shortest bond.", "A label such as S1 counts that element's sites, in the structure's order.", "The polarisation is averaged over about 0.1 eV.", "Moments that are too large can reverse the polarisation's sign, as they do in iron.", "In our tests r²SCAN made most magnetic metals' net moments too large, a few by over half. A weak moment can be several times too large, and even a large one may not be real.", "Without a U, r²SCAN can turn an insulating sulfide or selenide with moments into a metal, as r²SCAN did GaV₄S₈ in our tests, though most such metals had no gap in HSE06 either."], "caution": "Some of these results are doubtful; see the notes after them.", "values": {"magnetic_order": "ferromagnetic", "kind_of_order_is_decided_in_this_method": false, "net_moment_μB_per_formula_unit": 3.02, "magnetisation_T": 0.27, "site_moments_μB": {"Cu": -0.08, "Mn": 3.26, "S1": -0.08, "S2": -0.15, "S3": -0.07}, "spin_polarisation_at_fermi_level_percent": 76, "list_of_orders": [{"order": "parallel spins", "energy_meV_per_magnetic_atom": 0}, {"order": "spins opposed in none of the Mn–Mn pairs at 3.60 Å, all at 6.80 Å and none at 7.24 Å", "energy_meV_per_magnetic_atom": 2.9}, {"order": "spins opposed in half of the Mn–Mn pairs at 3.60 Å, all at 6.80 Å and none at 7.24 Å", "energy_meV_per_magnetic_atom": 7.0}, {"order": "spins opposed in none of the Mn–Mn pairs at 3.60 Å, none at 6.80 Å and all at 7.24 Å", "energy_meV_per_magnetic_atom": 7.2}, {"order": "spins opposed in all of the Mn–Mn pairs at 3.60 Å, all at 6.80 Å and none at 7.24 Å", "energy_meV_per_magnetic_atom": 12.0}]}, "structure": {"cell": {"a": 8.383, "b": 3.641, "c": 9.189, "beta": 113.79}, "sites": [["Rb", "2e", 0.2322, 0.25, 0.2647], ["Cu", "2e", 0.0767, 0.25, 0.5996], ["Mn", "2e", 0.6754, 0.25, 0.149], ["S", "2e", 0.1391, 0.25, 0.8636], ["S", "2e", 0.5213, 0.25, 0.8672], ["S", "2e", 0.7724, 0.25, 0.4311]], "relaxed_in": "r²SCAN", "starting_structure": "a calculated one from the Alexandria database"}, "ground_state": {"method": "r²SCAN", "program": "dft", "energy_above_hull_meV_per_atom": 27}, "notes_on_the_results": {"notes": ["By their coarse meshes of k-points, the list's energies can be several meV off.", "The magnetic order is undecided, since the lowest states are too close to rank with confidence. One of them has opposed spins and no net moment, and the values are for another.", "This is the lowest state found from ten collinear starts. The list's distances and energies, per Mn, are from rougher runs with fewer k-points, on the structure relaxed from parallel spins. With the two compared states relaxed and with the full k-points, the best other state lies 1.5 meV per Mn higher. The list leaves out further states, from +10.6 up.", "It isn't a half-metal: the minority spin has a gap of 0.56 eV, but the Fermi level lies 0.07 eV below it."]}}